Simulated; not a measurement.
{"film": "Al3Sc", "face": "Al₃Sc(111)", "precursor": "ScCp3", "co_reactants": ["Al(C2H5)3"], "abbreviations": {"CpH": "cyclopentadiene, C5H6", "Cp": "cyclopentadienyl, C5H5"}, "about": "A calculated cycle of thermal atomic layer deposition (ALD), in growth on one face of the film itself, so it says nothing of nucleation on another material. Its values are calculated, and use a measurement only where they say so. The precursor and the process may never have been tried, and volatility wasn't calculated. * marks an adsorbed species, (g) a gas and (s) a solid. Formulas show which atoms are joined, and no multiple bonds.", "caveat": "In rev-vdW-DF2's tests of this slab with Cl, CO and an adatom, a finer k-mesh than the energies' moved an energy of adsorption by up to 0.03 eV (2.3%), a wider cell (where the site was the same) by 0.04 eV (2.8%), and more held layers by 0.11 eV (7.6%), where the percentages are of those energies' mean size.", "series": ["Thermal ALD on Al₃Sc(111) with Al(C2H5)3, in which the metal's precursor changes", "Thermal ALD on Al₃Sc(111) from ScCp3, in which the co-reactant changes", "Thermal ALD from ScCp3 and Al(C2H5)3, in which the film or its face changes"], "conditions": "ScCp3 at 10 Pa for 2 s, then Al(C2H5)3 at 100 Pa for 10 s, each followed by 5 s in vacuum. Single Al(C2H5)3 units are in equilibrium with larger molecules, which are taken to land as such units with no barrier.", "method": {"slab": "The slab was cut from the crystal at rev-vdW-DF2's lattice (a = 4.094 Å), and is 7.3 Å thick, with its lowest 50% of atoms held and Al and Sc outermost. In rev-vdW-DF2 it had the lowest surface energy of 9 endings of 5 low-index faces that aren't polar, each in its smallest cell, at chemical potentials midway between those of the film's equilibria with its two neighbouring solids.", "dft": "Plane-wave PAW DFT in our DFT code. Each adsorbed fragment and each step was calculated alone on a slab about 11 to 14 Å wide. Learned potentials proposed poses and paths, and rev-vdW-DF2 gave the structures and the adsorbates' harmonic vibrations. r²SCAN+rVV10, optB88-vdW and RPBE are single points on those. optB88-vdW is close kin to rev-vdW-DF2, so their agreement shows little. RPBE has no dispersion, and can leave a molecule unbound on those structures, which acts as a false barrier to its landing, so its kinetics means little for bulky precursors.", "network": "The steps were listed by rule: the loss of each ligand, the scissions of small fragments, chosen transfers of H and of ligands, and the ways to volatile products. A step outside that list may be faster. A metal complex or silane that any of our cycles doses is taken only in the pose in which it lands, even where a step makes it on the face. Some have a form that is lower by 0.2 to about 2 eV, so such a step can be far too slow. A larger ligand breaks down only by the one or two routes that a rough search with the learned potential PET-MAD found easiest, and takes H in one order. That choice matters: for one Ru precursor, adding other cycles' carbon fragments cut the growth 7 to 600 times, and the precursor's own deposition thousands of times. The co-reactant by itself runs on all this cycle's steps, which depend on the precursor's ligands, so its own deposit, and whether growth counts as self-limited, can differ greatly between cycles on one face.", "rates": "Harmonic transition-state theory, on the adsorbates' own modes less a saddle's lowest, with those under 50 cm⁻¹ raised to that, and ideal gases with their full entropy. There's no tunnelling, and equivalent paths count once. Diffusion and a molecule's landing in its adsorbed state are assumed to have no barrier. An atom joins or leaves a solid, with no barrier, as a bare adatom. On a flat face a lone one usually lies well above the solid, so the last ligand may leave more easily at a real step or island. A metal atom can also do so with one of the face's O, as at a kink, and in a further run with one halogen. Either can give etching, which may or may not be real. Where DFT's layers of a compound film's own elements, or of Al or Zn, gather into islands, atoms also pass straight between those and the solids, which can speed etching as well as growth, though a step's values are a lone adatom's. Other atoms first have to leave theirs.", "simulation": "Our own mean-field rate equations, with 15 sites a nm² and nothing fitted to measurements, ran from the clean face for up to 100 cycles. Residues can go on building up for thousands, so even a growth that isn't marked as still changing may later fall, or stop. By-products never return, one with a metal, Si or B but no C or H leaves no faster than its vapour pressure in that functional allows (where it isn't also a reactant, and the calculated solids and 100 Pa of O2 can make it up; RPBE's is often many powers of ten above the others', and can give false etching), and the face keeps its structure. In a cycle, residues stay on top and block the face, and a solid that their chemical potentials favour is only noted. The precursor was also run by itself, on the steps that all its cycles on this face share, and once more with its metal's carbides, nitrides, oxides and phosphides free to grow and one atomic layer of the film within reach. Any carbon of its own can also become graphite, with no barrier, in a third such run, and in no other. In those three its own O, and its N except on a nitride, are crowded as its other fragments are. No other solid has a surface of its own, so the model can miss the growth of an oxide that ends a real window. The cycles ended sooner only where they repeated exactly, or were very slow to integrate. Any others are marked as still changing if their deposit varied by over 5% plus 0.005 atoms a nm² in the last 30, unless they swing. A swing's mean can depend on the time steps. The metal and each calculated compound of the film's two elements can grow, with no barrier to nucleation or to mixing, though a bare metal atom reaches a compound only through its pure solid, and one atomic layer of the earlier film can react in each cycle, or in the whole of a reactant's run by itself. Many windows rest on that depth. Bare foreign adatoms that are under 1e-20 a site name no solid, unless the face also holds islands of them, or bare carbon chains.", "crowding": "A fragment's binding weakens as in DFT's layers of it, or of one with the same two or more atoms other than H, and steeply beyond the densest, which a small cell can make too sharp for a large ligand. Any other, and NH3, is raised by the layer's spreading pressure times its van der Waals footprint, and if it's volatile by at most its binding. Any attraction in DFT's layers is left out, unless single atoms gather into islands. A gas with a calculated vapour pressure counts as volatile above 1e-4 Pa, a sharp switch that can itself start or stop the growth. Only this cycle's own layers lend their curves, so another cycle on this face may crowd the same fragment differently. A molecule that may lie on top of the layer takes almost no room, so one that evaporates slowly can pile up past a layer. A metal complex's saddle is raised as its reactants are, and any other by the mean of its two sides. There are no hydrogen bonds between unlike species, so NH3 and H2O are hindered too much. In 5678 of our rev-vdW-DF2 calculations of a fragment or a saddle in a layer of another, made after this rule was chosen, the mean rise was 0.52 eV, and 0.80 eV by this rule, whose mean error was 0.50 eV (77% of the rises' mean size). 40% of those layers were of O, CO, Cl or F, and 75% on pure metals. A full layer can jam, since a step's products need their whole size in it, which can give a false lack of growth. Growth can be very sensitive to those sizes: making one residue 7% smaller cut one cycle's a hundredfold, and giving fragments that differ only in H their own sizes, in place of one, moved some onsets by over 200 K, in several functionals alike. The model also assumes that H crowds only H, that bare metal atoms crowd only each other, that a co-reactant's own O, N, halogen, Si, B, Al or Zn species crowd only each other (but for O beside a halide or oxide precursor), and that all the rest crowd each other. In DFT's layers those groups do crowd each other. The assumption stands in for a real layer's defects and for reactions on top of it, so the groups' amounts can add up to more than a real face holds. One further run has a single group. Where a layer was calculated in two cells, and its lone fragment binds more strongly in the wider one than in the narrower, that gain is left out, as is any smaller repulsion."}, "checks_against_measurements": ["This model missed our pass mark against published processes (70% of each outcome right, and temperatures within 50 K, better than guessing their median and 75% in order). So did an earlier version, whose cases guided its changes. It ran at its own doses, on flat faces, and is fitted to no case, but wasn't built blind to any. Growth counted, self-limited or not, at any temperature that the paper tried, unless one foreign solid stayed favoured. The figures are rev-vdW-DF2's. Its new cases are too few for a pass. Of 6 processes that grew the metal, it grew it in 3, but all of those are just old cases with one more dose. In 6 that grew an oxide or a nitride, it grew no metal, but nothing else either. For 7 precursors, its temperatures of decomposition were a mean 219 K from the published ones (42% of the absolute temperature; +162 K with its sign), or 120 K (23%; +40 K) if their carbon can become graphite, against 85 K for guessing their median. Many of the published ones are only upper bounds, and one is disputed. On the old cases, which are no test of the changes, it grew the metal in 19 of the 24 that did (RPBE in 4, and rev-vdW-DF2 in 2 if every adsorbate crowds every other), and wrongly in 3 of the 11 that didn't. It was off by 78 K (16%; +58 K) in 18 lowest reported temperatures of growth, against 47 K for guessing, and by 267 K (50%; +255 K) in 8 of decomposition, or 126 K (24%; +37 K) with graphite, against 86 K. Temperatures outside 50 to 650 °C count as those ends, and without graphite 9 of the 15 precursors didn't decompose below 650 °C. Most of the processes that grew the metal burn the ligands of Ru, Rh or Ir, and none confirms the model's growth from a chloride, or of a silicide or an aluminide.", "Against the tabulated enthalpies of 26 whole reactions of 12 precursors (halides, carbonyls and RuO₄), for each molecule of precursor, the mean absolute error was 1.57 eV (47% of the mean size) in rev-vdW-DF2, 1.59 (47%) in r²SCAN+rVV10, 1.94 (57%) in optB88-vdW and 1.76 (52%) in RPBE. Every one was too far uphill in every method, so the methods' spread doesn't show this error. VASP repeated three of them in all but RPBE, and was a further 0.05 to 0.36 eV uphill (2% to 13% of the error). In rev-vdW-DF2, 93 differences between them of over 0.3 eV (5.1 on average) were 15% off, and 95% had the right sign. So rev-vdW-DF2 missed our pass mark (0.5 eV and 15%). For 3 that burn two precursors' ligands, the mean absolute error was 5.53 eV (8.9% of the mean size) in rev-vdW-DF2, 4.46 (7.1%) in r²SCAN+rVV10, 5.67 (9.1%) in optB88-vdW and 4.88 (7.8%) in RPBE. So rev-vdW-DF2 missed our pass mark (the same).", "Against 15 barriers of small molecules on Ru, Rh, Ir and NiAl, derived from measurements (three are those of functionals that match molecular beams, one of them RPBE), the mean absolute error was 0.41 eV (46% of the mean size) in rev-vdW-DF2, 0.50 (55%) in r²SCAN+rVV10, 0.35 (39%) in optB88-vdW and 0.16 (18%) in RPBE. On average rev-vdW-DF2 put the 7 from the gas 0.56 eV (77%) too low, the 5 splittings on the surface 0.29 eV (31%) too low and the 3 recombinations 0.28 eV (22%) too high. In rev-vdW-DF2, 29 differences between them of over 0.2 eV (0.87 on average) were 58% off, and 86% had the right sign. So rev-vdW-DF2 missed our pass mark (0.2 eV and 25%, with differences under 50% off and 85% right in sign). RPBE met it. Trends between faces are barely tested. No measured case had a halogen, a precursor or a large ligand, or was on Mo or a silicide.", "Against 9 binding energies of H, O and small molecules on Ru, Rh and Ir, derived from measurements, the mean absolute error was 0.33 eV (29% of the mean size) in rev-vdW-DF2, 0.49 (43%) in r²SCAN+rVV10, 0.33 (29%) in optB88-vdW and 0.29 (25%) in RPBE. In rev-vdW-DF2, all of them were too strong. RPBE's error is mostly that of NH₃ and two alkanes, which it binds too weakly or not at all. In rev-vdW-DF2, 7 differences between them of over 0.2 eV (0.61 on average) were 25% off, and 100% had the right sign. So rev-vdW-DF2 missed our pass mark (0.2 eV and 25%, with differences under 50% off and 85% right in sign). Trends between faces are barely tested. No measured case had a halogen, a precursor or a large ligand, or was on Mo or a compound."], "this_network": {"fragments": 56, "steps": {"with a saddle": 71, "with no saddle on their lowest proposed path": 1, "with an estimated top": 2}, "layers": 11}, "how_steps_are_given": "Each functional's list is the reaction energy and the barrier (electronic, in eV), and log10 of the rate constant per second at 200, 300 and 400 °C. All are for the bare face, and count from reactants that lie apart, so crowding changes them. A rate is the constant times each reactant's coverage, and a landing's is for one site at its dose's pressure. The bonds and the prefactor are rev-vdW-DF2's, and the prefactor goes with the electronic barrier at 300 °C. The lists of fastest steps rank only scissions, chosen transfers and desorption, and not additions or most other reverse steps, which may be faster.", "cycle": {"simulation": "rev-vdW-DF2's at 400 °C", "outcome": "no growth of Al3Sc, with solid C favoured", "route": "A closed route for one unit of film, which doesn't run at any useful rate. It's pieced together from the commonest steps in any of that simulation's cycles, with a preference for taking up a co-reactant and for ordinary by-products.", "net": {"reaction": "ScCp3(g) + 3 Al(C2H5)3(g) → Al3Sc(s) + 3 CpH(g) + 9 C2H4(g) + 3 H2(g)", "electronic energy, and free energy at 200, 300 and 400 °C with each gas at 1 bar, in eV": {"rev-vdW-DF2": [9.37, 1.23, -0.23, -1.66], "r²SCAN+rVV10": [10.57, 2.44, 0.98, -0.46], "optB88-vdW": [9.72, 1.59, 0.13, -1.31], "RPBE": [7.62, -0.52, -1.98, -3.41]}, "agreement": "The functionals disagree on the sign at 300 °C, where they differ by up to 2.96 eV, or 357% of its mean size.", "by_other_methods": {"about": "Enthalpy at 298 K, partly from measurement. The gases and the solid's free atoms are in each method, in Gaussians, with rev-vdW-DF2's vibrations. The atoms condense by their elements' measured enthalpies of sublimation (CRC Handbook, 2000), and a compound forms from its elements in rev-vdW-DF2. It has no spin–orbit coupling, whose lowering of a heavy atom would put deposition further downhill. No rate or simulation uses it. Against the tabulated enthalpies of 12 reductions of gaseous halides and oxides by H₂, the mean absolute error was 0.46 eV (20% of the mean size) in ωB97M-V, 0.55 (23%) in ωB97M(2) and 0.35 (15%) in CCSD(T). So ωB97M-V missed our pass mark (0.5 eV and 15%). On the 26 reactions by which the slabs' methods were checked, the mean absolute error was 0.72 eV (21% of the mean size) in ωB97M-V, 0.85 (25%) in ωB97M(2) and 0.32 (9.4%) in CCSD(T). On the 3 that burn ligands, the mean absolute error was 1.68 eV (2.7% of the mean size) in ωB97M-V, 1.68 (2.7%) in ωB97M(2) and 0.32 (2.1%) in CCSD(T) (on the 1 that gave a value). No scored case had Rh or Ir.", "enthalpy_at_25_°C_eV": {"CCSD(T)": 8.59, "ωB97M-V": 9.07, "ωB97M(2)": 9.16}}}, "doses": [{"dose": "ScCp3", "sum": "ScCp3(g) + 2 Sc(cyclo[CCHCHCHCH])(Cp)* → 3 Sc(cyclo[CCHCHCHCH])* + 3 CpH(g) + cyclo[CCCHCHCH]*", "steps": [{"step": "ScCp3(g) → ScCp3*", "rev-vdW-DF2": [-1.47, 0.0, 3.7, 3.7, 3.6], "r²SCAN+rVV10": [-1.48, 0.0, 3.7, 3.7, 3.6], "optB88-vdW": [-1.51, 0.0, 3.7, 3.7, 3.6], "RPBE": [-0.22, 0.0, 0.9, 0.6, 0.5]}, {"step": "ScCp3* → ScCp2* + (Cp)*", "note": "Its lowest proposed path had no saddle. Any further barrier is the height of a pose on that path over the lowest one.", "rev-vdW-DF2": [-0.88, 0.22, 10.3, 10.7, 11.0], "r²SCAN+rVV10": [-0.83, 0.27, 9.9, 10.4, 10.7], "optB88-vdW": [-0.79, 0.2, 10.6, 10.9, 11.2], "RPBE": [-0.26, 0.48, 7.6, 8.5, 9.1], "log10_prefactor": 12.7}, {"step": "Sc(cyclo[CCHCHCHCH])(Cp)* → Sc(Cp)* + cyclo[CCHCHCHCH]*", "note": "Its top is the highest of several saddles.", "rev-vdW-DF2": [0.46, 1.02, 1.9, 3.8, 5.1], "r²SCAN+rVV10": [0.5, 1.13, 0.7, 2.8, 4.3], "optB88-vdW": [0.48, 1.04, 1.7, 3.7, 5.0], "RPBE": [0.36, 0.98, 2.3, 4.2, 5.4], "bonds_at_the_saddle": "Sc–C 3.39 Å", "log10_prefactor": 12.8}, {"step": "cyclo[CCHCHCHCH]* → cyclo[CCCHCHCH]* + H*", "rev-vdW-DF2": [-0.12, 1.28, 0.8, 3.0, 4.5], "r²SCAN+rVV10": [-0.16, 1.32, 0.5, 2.7, 4.2], "optB88-vdW": [-0.16, 1.3, 0.7, 2.8, 4.3], "RPBE": [0.02, 1.38, -0.2, 2.1, 3.8], "bonds_at_the_saddle": "C–H 1.64 Å", "log10_prefactor": 14.3}, {"step": "ScCp2* → Sc(Cp)* + (Cp)*", "times": "2", "rev-vdW-DF2": [-0.07, 0.57, 6.9, 8.0, 8.7], "r²SCAN+rVV10": [-0.07, 0.66, 5.9, 7.2, 8.1], "optB88-vdW": [-0.05, 0.58, 6.8, 7.9, 8.7], "RPBE": [-0.24, 0.45, 8.2, 9.0, 9.6], "bonds_at_the_saddle": "Sc–C 4.16 Å", "log10_prefactor": 13.0}, {"step": "Sc(Cp)* → Sc(cyclo[CCHCHCHCH])* + H*", "times": "3", "rev-vdW-DF2": [0.12, 1.15, 2.2, 4.0, 5.3], "r²SCAN+rVV10": [0.14, 1.26, 1.0, 3.0, 4.5], "optB88-vdW": [0.14, 1.18, 1.8, 3.7, 5.1], "RPBE": [0.51, 1.38, -0.2, 2.0, 3.6], "bonds_at_the_saddle": "C–H 1.72 Å", "log10_prefactor": 14.1}, {"step": "Sc(cyclo[CCHCHCHCH])(Cp)* + H* → ScCp2*", "rev-vdW-DF2": [0.42, 1.24, 0.2, 2.5, 4.1], "r²SCAN+rVV10": [0.52, 1.33, -0.6, 1.8, 3.5], "optB88-vdW": [0.43, 1.29, -0.3, 2.1, 3.7], "RPBE": [0.29, 1.22, 0.5, 2.7, 4.3], "bonds_at_the_saddle": "C–H 1.35 Å", "log10_prefactor": 13.5}, {"step": "(Cp)* + H* → CpH*", "times": "3", "rev-vdW-DF2": [0.85, 1.19, 0.2, 2.4, 3.9], "r²SCAN+rVV10": [0.86, 1.19, 0.2, 2.4, 3.9], "optB88-vdW": [0.89, 1.27, -0.6, 1.7, 3.3], "RPBE": [0.85, 1.27, -0.6, 1.7, 3.3], "bonds_at_the_saddle": "C–H 1.44 Å", "log10_prefactor": 12.8}, {"step": "CpH* → CpH(g)", "times": "3", "rev-vdW-DF2": [1.23, 1.23, 5.1, 7.3, 8.8], "r²SCAN+rVV10": [1.31, 1.31, 4.3, 6.6, 8.2], "optB88-vdW": [1.2, 1.2, 5.5, 7.6, 9.0], "RPBE": [0.12, 0.12, 13.0, 13.1, 13.1], "log10_prefactor": 18.2}]}, {"dose": "Al(C2H5)3", "sum": "3 Al(C2H5)3(g) + 3 Sc(cyclo[CCHCHCHCH])* + cyclo[CCCHCHCH]* → Al3Sc(s) + 2 Sc(cyclo[CCHCHCHCH])(Cp)* + 9 C2H4(g) + 3 H2(g)", "steps": [{"step": "Al(C2H5)3(g) → Al(C2H5)3*", "times": "3", "rev-vdW-DF2": [-1.43, 0.0, 4.9, 4.8, 4.8], "r²SCAN+rVV10": [-1.47, 0.0, 4.9, 4.8, 4.8], "optB88-vdW": [-1.49, 0.0, 4.9, 4.8, 4.8], "RPBE": [-0.05, 0.0, -0.3, -0.2, -0.2]}, {"step": "Al(C2H5)3* → Al(C2H5)2* + C2H5*", "times": "3", "rev-vdW-DF2": [-0.34, 0.18, 10.1, 10.4, 10.7], "r²SCAN+rVV10": [-0.45, 0.13, 10.6, 10.9, 11.0], "optB88-vdW": [-0.25, 0.21, 9.7, 10.1, 10.4], "RPBE": [-0.36, 0.24, 9.4, 9.9, 10.2], "bonds_at_the_saddle": "Al–C 2.63 Å", "log10_prefactor": 12.0}, {"step": "Al(C2H5)2* → Al(C2H5)* + C2H5*", "times": "3", "rev-vdW-DF2": [0.02, 0.78, 3.9, 5.3, 6.3], "r²SCAN+rVV10": [-0.1, 0.72, 4.6, 5.9, 6.8], "optB88-vdW": [0.07, 0.83, 3.4, 4.9, 6.0], "RPBE": [0.06, 0.93, 2.4, 4.1, 5.2], "bonds_at_the_saddle": "Al–C 2.52 Å", "log10_prefactor": 12.2}, {"step": "Sc(cyclo[CCHCHCHCH])* → Sc* + cyclo[CCHCHCHCH]*", "note": "Its top is the highest of several saddles.", "rev-vdW-DF2": [1.2, 1.77, -6.0, -2.7, -0.4], "r²SCAN+rVV10": [1.34, 2.02, -8.7, -4.9, -2.3], "optB88-vdW": [1.21, 1.75, -5.8, -2.5, -0.2], "RPBE": [1.36, 1.96, -8.1, -4.4, -1.8], "bonds_at_the_saddle": "Sc–C 3.63 Å", "log10_prefactor": 12.8}, {"step": "Al(C2H5)* → Al* + C2H5*", "times": "3", "rev-vdW-DF2": [0.2, 1.14, 1.5, 3.5, 4.9], "r²SCAN+rVV10": [0.19, 1.31, -0.3, 2.0, 3.7], "optB88-vdW": [0.25, 1.14, 1.5, 3.5, 4.9], "RPBE": [0.58, 1.38, -1.1, 1.4, 3.2], "bonds_at_the_saddle": "Al–C 2.93 Å", "log10_prefactor": 13.5}, {"step": "C2H5* → C2H4* + H*", "times": "9", "rev-vdW-DF2": [0.0, 0.81, 6.4, 7.7, 8.7], "r²SCAN+rVV10": [-0.04, 0.92, 5.2, 6.7, 7.8], "optB88-vdW": [-0.01, 0.8, 6.5, 7.8, 8.7], "RPBE": [0.17, 0.78, 6.6, 7.9, 8.8], "bonds_at_the_saddle": "C–H 1.54 Å", "log10_prefactor": 14.8}, {"step": "Sc(cyclo[CCHCHCHCH])* + H* → Sc(Cp)*", "times": "2", "rev-vdW-DF2": [-0.12, 2.8, 4.8, 6.1], "r²SCAN+rVV10": [-0.14, 1.12, 1.9, 4.0, 5.4], "optB88-vdW": [-0.14, 1.04, 2.8, 4.7, 6.1], "RPBE": [-0.51, 0.86, 4.6, 6.2, 7.4], "bonds_at_the_saddle": "C–H 1.72 Å", "log10_prefactor": 13.8}, {"step": "cyclo[CCCHCHCH]* + H* → cyclo[CCHCHCHCH]*", "rev-vdW-DF2": [0.12, 1.4, -1.3, 1.3, 3.1], "r²SCAN+rVV10": [0.16, 1.47, -2.1, 0.6, 2.5], "optB88-vdW": [0.16, 1.46, -1.9, 0.8, 2.7], "RPBE": [-0.02, 1.35, -0.8, 1.7, 3.4], "bonds_at_the_saddle": "C–H 1.64 Å", "log10_prefactor": 13.6}, {"step": "Sc(Cp)* + cyclo[CCHCHCHCH]* → Sc(cyclo[CCHCHCHCH])(Cp)*", "times": "2", "note": "Its top is the highest of several saddles.", "rev-vdW-DF2": [-0.46, 0.56, 6.6, 7.6, 8.4], "r²SCAN+rVV10": [-0.5, 0.63, 5.8, 7.0, 7.8], "optB88-vdW": [-0.48, 0.56, 6.6, 7.6, 8.4], "RPBE": [-0.36, 0.62, 5.9, 7.1, 7.9], "bonds_at_the_saddle": "Sc–C 3.39 Å", "log10_prefactor": 12.5}, {"step": "C2H4* → C2H4(g)", "times": "9", "rev-vdW-DF2": [0.99, 0.99, 6.5, 8.3, 9.5], "r²SCAN+rVV10": [1.14, 1.14, 4.9, 6.9, 8.3], "optB88-vdW": [0.96, 0.96, 6.8, 8.5, 9.7], "RPBE": [0.26, 0.26, 13.0, 13.1, 13.1], "log10_prefactor": 17.0}, {"step": "2 H* → H2*", "times": "3", "note": "Its top is the highest of several saddles.", "rev-vdW-DF2": [0.59, 1.05, 2.3, 4.3, 5.6], "r²SCAN+rVV10": [0.71, 1.14, 1.3, 3.5, 4.9], "optB88-vdW": [0.6, 1.1, 1.8, 3.8, 5.2], "RPBE": [0.52, 2.5, 4.4, 5.8], "bonds_at_the_saddle": "H–H 1.01 Å", "log10_prefactor": 13.5}, {"step": "H2* → H2(g)", "times": "3", "rev-vdW-DF2": [0.28, 0.28, 11.8, 12.1, 12.3], "r²SCAN+rVV10": [0.3, 0.3, 11.5, 11.9, 12.2], "optB88-vdW": [0.27, 0.27, 11.9, 12.2, 12.4], "RPBE": [0.09, 0.09, 13.0, 13.1, 13.1], "log10_prefactor": 14.6}, {"step": "Sc* → Sc(s)", "reaction_energy_eV": {"rev-vdW-DF2": -0.43, "r²SCAN+rVV10": -0.4, "optB88-vdW": -0.45, "RPBE": -0.41}}, {"step": "Sc(s) + Al* → ScAl(s)", "reaction_energy_eV": {"rev-vdW-DF2": -1.0, "r²SCAN+rVV10": -1.02, "optB88-vdW": -0.94, "RPBE": -0.97}}, {"step": "1/2 ScAl(s) + Al* → 1/2 Al3Sc(s)", "times": "2", "reaction_energy_eV": {"rev-vdW-DF2": -0.53, "r²SCAN+rVV10": -0.54, "optB88-vdW": -0.47, "RPBE": -0.54}}]}]}, "competing_reactions": {"fastest_steps_of_each_reactant_and_ligand": {"ScCp3*": [{"step": "ScCp3* → ScCp2* + (Cp)*", "values": "as above"}, {"step": "ScCp3* → Sc(cyclo[CCHCHCHCH])Cp2* + H*", "rev-vdW-DF2": [-0.98, 4.0, 5.6, 6.8], "r²SCAN+rVV10": [-0.93, 1.09, 3.3, 5.1, 6.3], "optB88-vdW": [-0.93, 1.02, 4.1, 5.7, 6.8], "RPBE": [-0.02, 1.16, 2.7, 4.5, 5.8], "bonds_at_the_saddle": "C–H 1.72 Å", "log10_prefactor": 14.7}, {"step": "ScCp3* → ScCp3(g)", "rev-vdW-DF2": [1.47, 1.47, 2.5, 5.1, 6.9], "r²SCAN+rVV10": [1.48, 1.48, 2.5, 5.1, 6.9], "optB88-vdW": [1.51, 1.51, 2.1, 4.8, 6.6], "RPBE": [0.22, 0.22, 13.0, 13.1, 13.1], "log10_prefactor": 18.1}], "Al(C2H5)3*": [{"step": "Al(C2H5)3* → Al(C2H5)2* + C2H5*", "values": "as above"}, {"step": "Al(C2H5)3* → Al(C2H5)3(g)", "rev-vdW-DF2": [1.43, 1.43, 3.5, 6.0, 7.8], "r²SCAN+rVV10": [1.47, 1.47, 3.1, 5.7, 7.5], "optB88-vdW": [1.49, 1.49, 2.8, 5.5, 7.3], "RPBE": [0.05, 0.05, 13.0, 13.1, 13.1], "log10_prefactor": 18.6}], "(Cp)*": [{"step": "(Cp)* → cyclo[CCHCHCHCH]* + H*", "rev-vdW-DF2": [0.12, 1.62, -2.6, 0.1, 2.0], "r²SCAN+rVV10": [0.05, 1.63, -2.7, 0.0, 1.9], "optB88-vdW": [0.1, 1.68, -3.2, -0.4, 1.6], "RPBE": [0.31, 1.75, -4.0, -1.0, 1.0], "bonds_at_the_saddle": "C–H 1.67 Å", "log10_prefactor": 14.3}], "C2H5*": [{"step": "C2H5* → C2H4* + H*", "values": "as above"}, {"step": "C2H5* → CH3CH* + H*", "rev-vdW-DF2": [-0.35, 0.89, 4.8, 6.2, 7.3], "r²SCAN+rVV10": [-0.41, 0.94, 4.4, 5.9, 7.0], "optB88-vdW": [-0.37, 0.93, 4.5, 6.0, 7.0], "RPBE": [-0.22, 1.0, 3.7, 5.3, 6.5], "bonds_at_the_saddle": "C–H 1.61 Å", "log10_prefactor": 14.1}, {"step": "C2H5* → CH2* + CH3*", "rev-vdW-DF2": [-0.26, 1.8, -5.0, -1.8, 0.5], "r²SCAN+rVV10": [-0.33, 1.92, -6.3, -2.9, -0.4], "optB88-vdW": [-0.3, 1.76, -4.6, -1.5, 0.8], "RPBE": [-0.13, 1.81, -5.1, -1.8, 0.5], "bonds_at_the_saddle": "C–C 2.18 Å", "log10_prefactor": 14.1}]}, "the_precursor_alone": {"about": "One dose and purge of the precursor on the clean face at 400 °C, in rev-vdW-DF2's simulation.", "gases_given_off_less_taken_up_per_nm2": {"H2(g)": 2.5, "ScCp3(g)": -1.4, "C2H2(g)": 0.078, "CpH(g)": 0.058, "AlCp(g)": 0.011}, "left_on_each_nm2": {"cyclo[CCCHCHCH]*": 1.1, "Sc(cyclo[CCHCHCHCH])(Cp)*": 1.1, "C2*": 0.7, "Al*": 0.4, "Sc(cyclo[CCHCHCHCH])*": 0.33, "C*": 0.065}, "one_of_its_routes": "ScCp3(g) → Sc(cyclo[CCHCHCHCH])(Cp)* + cyclo[CCCHCHCH]* + 3/2 H2(g)", "steps": [{"step": "ScCp3(g) → ScCp3*", "values": "as above"}, {"step": "ScCp3* → ScCp2* + (Cp)*", "values": "as above"}, {"step": "ScCp2* → Sc(cyclo[CCHCHCHCH])(Cp)* + H*", "times": "2", "rev-vdW-DF2": [-0.42, 0.83, 5.8, 7.0, 7.9], "r²SCAN+rVV10": [-0.52, 0.81, 5.9, 7.1, 8.0], "optB88-vdW": [-0.43, 0.87, 5.3, 6.6, 7.6], "RPBE": [-0.29, 0.93, 4.6, 6.1, 7.1], "bonds_at_the_saddle": "C–H 1.35 Å", "log10_prefactor": 14.3}, {"step": "Sc(cyclo[CCHCHCHCH])(Cp)* → Sc(Cp)* + cyclo[CCHCHCHCH]*", "values": "as above"}, {"step": "Sc(Cp)* + (Cp)* → ScCp2*", "rev-vdW-DF2": [0.07, 0.64, 5.6, 6.8, 7.6], "r²SCAN+rVV10": [0.07, 0.73, 4.6, 6.0, 7.0], "optB88-vdW": [0.05, 0.63, 5.8, 6.9, 7.7], "RPBE": [0.24, 0.69, 5.1, 6.4, 7.3], "bonds_at_the_saddle": "Sc–C 4.16 Å", "log10_prefactor": 12.4}, {"step": "cyclo[CCHCHCHCH]* → cyclo[CCCHCHCH]* + H*", "values": "as above"}, {"step": "2 H* → H2*", "times": "3/2", "values": "as above"}, {"step": "H2* → H2(g)", "times": "3/2", "values": "as above"}]}, "by_thermodynamics": {"about": "Each reactant's most favourable overall reaction by itself or with the film, whatever its rate, among the calculated solids and this network's gases, by rev-vdW-DF2's free energy at 300 °C.", "ScCp3": {"reaction": "33/5 Al3Sc(s) + ScCp3(g) → 99/20 Al4C3(s) + 1/20 Sc2C3(s) + 15/2 ScH2(s)", "electronic energy, and free energy at 200, 300 and 400 °C with each gas at 1 bar, in eV": {"rev-vdW-DF2": [-9.76, -9.31, -8.86, -8.41], "r²SCAN+rVV10": [-11.68, -11.23, -10.77, -10.33], "optB88-vdW": [-12.72, -12.27, -11.81, -11.37], "RPBE": [-2.11, -1.65, -1.2, -0.75]}, "agreement": "The functionals agree on the sign at 300 °C, where they differ by up to 10.61 eV, or 130% of its mean size."}, "Al(C2H5)3": {"reaction": "7/3 Al3Sc(s) + Al(C2H5)3(g) → 2 Al4C3(s) + 7/3 ScH2(s) + 31/6 H2(g)", "electronic energy, and free energy at 200, 300 and 400 °C with each gas at 1 bar, in eV": {"rev-vdW-DF2": [-1.56, -4.49, -4.79, -5.09], "r²SCAN+rVV10": [-1.94, -4.86, -5.16, -5.47], "optB88-vdW": [-2.59, -5.52, -5.81, -6.12], "RPBE": [1.66, -1.27, -1.56, -1.87]}, "agreement": "The functionals agree on the sign at 300 °C, where they differ by up to 4.25 eV, or 98% of its mean size."}}, "decomposition_in_the_gas": {"method": "Single points in Gaussian bases in our DFT code, on PBE0-D3(BJ) structures, for the single steps that a search with the learned potential OrbMol-v2 found likeliest. Saddles have transition-state theory's rates, and bonds that break without one a ceiling, from rejoining at every collision. The rates are for 10 Pa of the vapour in 100 Pa of N2, and are forward ones alone, so less is lost where the products rejoin. Surfaces, chains and routes of several steps aren't counted, and can be far faster. Against 5 measured rates of silanes' and aluminium alkyls' eliminations at high pressure, the rates were off by a mean factor of 18.1 in ωB97M-V, 19.8 in PBE0-D3(BJ) and 86.0 in r²SCAN-D4. As free-energy barriers, in ωB97M-V, 8 differences between them of over 0.2 eV (0.68 on average) were 29% off, and 100% had the right sign. So ωB97M-V missed our pass mark (tenfold, with differences under 50% off and 85% right in sign). No transition metal's rate was checked, nor the slowing at low pressure. These rates aren't in the simulation.", "ScCp3": {"fastest_at_400_°C": "ScCp3 → ScCp2 + Cp", "log10 of a ceiling on the calculated channels' forward rate per second at 200, 300 and 400 °C": {"ωB97M-V": [-10.7, -5.1, -1.2], "PBE0-D3(BJ)": [-9.8, -4.4, -0.6], "r²SCAN-D4": [-10.0, -4.6, -0.7], "ωB97M(2)": [-13.1, -7.1, -2.9], "CCSD(T)": [-12.9, -6.9, -2.7]}}, "Al(C2H5)3": {"fastest_at_400_°C": "Al(C2H5)3 → AlH(C2H5)2 + C2H4", "log10 of the calculated channels' forward rate per second at 200, 300 and 400 °C": {"ωB97M-V": [-1.5, 1.0, 2.8], "PBE0-D3(BJ)": [-0.8, 1.6, 3.3], "r²SCAN-D4": [0.5, 2.6, 4.2], "ωB97M(2)": [-2.0, 0.6, 2.4], "CCSD(T)": [-1.8, 0.8, 2.6]}}}}, "simulated_growth": {"about": "Simulated every 25 °C. Growth is the metal's atoms a nm² in the last cycle, and counts from 0.15. It's unlimited, as in chemical vapour deposition, if it's over 30 or if a dose of the precursor by itself still deposits over a quarter as much after 200 to 1,900 s of it, on the shared steps, which lack any traps or routes that this cycle's add. That deposit may then still be changing, by tenfold or more. What one reactant deposits otherwise is named at about that share, and etching is a net loss of the metal. Such rates assume an endless supply of gas. Self-limited growth needn't be saturated, since the cycle may clear the residues that stop a reactant by itself. A window is where growth is self-limited, the metal's share of the deposit is within 9 at.% of the film's, the precursor doesn't go on depositing with its residues, and no foreign solid is named. One is named only if it's favoured at the end of every dose (in unlimited growth, of the precursor's), among the elements and the incomplete set of compounds, nearly all binary, that were calculated. The face also has to hold over one atom a nm² of each of its foreign elements, even if only in whole ligands, so a solid may be favoured within a window too. Of several, the one that gains most for each of its atoms is named, though another may be more stable. All four functionals put every checked deposition from a halide, a carbonyl or RuO4 too far uphill, by about half of its enthalpy's mean size, so a lack of growth, or etching, may be false even where they agree.", "doubt": "As the precursor lands, a ligand already lets go of much of its hold on the metal, so its binding includes that, and its first barriers aren't those of the whole molecule. Whether a search finds such a form is partly chance, and can make similar precursors' binding differ by over 2 eV. The precursor's carbon has no sink in the model's main runs, so any that stays shuts the face, and limits the growth by assumption. A lack of deposition by the precursor alone, or a window's upper end, is therefore no sign that it's stable. In the other limit, if its carbon can also become graphite with no barrier, which may be too easy, the precursor alone first goes on depositing at 350 °C in rev-vdW-DF2. Only bare C atoms and chains become graphite, so any other fragments can jam the face, and delay that by over 100 K.", "rev-vdW-DF2": {"outcomes": {"50 to 300 °C": "no growth of Al3Sc, with solid C favoured", "325 to 350 °C": "no growth of Al3Sc, with solid C favoured; the co-reactant by itself, from the clean face, goes on depositing its own metal", "375 to 475 °C": "no growth of Al3Sc, with solid C favoured", "500 to 550 °C": "no growth of Al3Sc, with solid C favoured; the co-reactant by itself, from the clean face, goes on depositing its own metal", "575 to 650 °C": "the cycles deposit an excess of the co-reactant's metal, with solid C favoured; the co-reactant by itself, from the clean face, goes on depositing its own metal"}, "°C": [100, 150, 200, 250, 300, 350, 400], "Sc in a cycle": [0, 0, 0, 0, 0, 0, 0], "Al in a cycle": [0, 0, 0, 0, 0, 0, 0], "Sc from the precursor alone, with no sink for its carbon": [0, 0, 0, 0, 0, 0, 0], "Sc from the precursor alone, if its residues can form solids, and its carbon graphite, with no barrier": [0, 0, 0, 0, 0.022, 0.41, 2.9], "atoms from Al(C2H5)3 alone, in one dose after a long exposure of the clean face": [0.011, 0, 0.02, 0.017, 0.082, 1.2, 0], "C left in broken ligands by its first dose": [6.8, 7.0, 12, 14, 14, 14, 14], "at_400_°C_where_the_cycles_give_no_growth": {"left_on_each_nm2": {"C2*": 4.4, "Sc(cyclo[CCHCHCHCH])*": 1.3, "Al(C2H5)2*": 0.49, "Al*": 0.47}, "most_limiting_step": "None was confirmed. Making 2 H* → H2* ten times faster both ways raises the growth a few cycles later from 0.001 to 0.0036, the most of 14 tried that pile up no residue, but that gain fades. Over the last 20 of 200 more cycles the mean growth is 0.0014 with that haste, and 0.001 without. No other step was followed so long."}}, "r²SCAN+rVV10": {"outcomes": {"50 °C": "no growth of Al3Sc, with solid Sc4C3 favoured", "75 to 450 °C": "no growth of Al3Sc, with solid C favoured", "475 to 525 °C": "no growth of Al3Sc, with solid C favoured; the co-reactant by itself, from the clean face, goes on depositing its own metal", "550 to 650 °C": "the cycles deposit an excess of the co-reactant's metal, with solid C favoured; the co-reactant by itself, from the clean face, goes on depositing its own metal"}, "°C": [100, 150, 200, 250, 300, 350, 400], "Sc in a cycle": [0, 0, 0, 0, 0, 0, 0], "Al in a cycle": [0, 0, 0, 0, 0, 0, 0], "Sc from the precursor alone, with no sink for its carbon": [0, 0, 0, 0, 0, 0, 0], "Sc from the precursor alone, if its residues can form solids, and its carbon graphite, with no barrier": [0, 0, 0, 0, 0, 0.0075, 0.12], "C left in broken ligands by its first dose": [7.7, 7.9, 10, 13, 13, 13, 13], "at_400_°C_where_the_cycles_give_no_growth": {"left_on_each_nm2": {"C2*": 1.9, "Sc(cyclo[CCHCHCHCH])(Cp)*": 0.9, "Al(C2H5)*": 0.85, "Sc(cyclo[CCHCHCHCH])*": 0.69}, "most_limiting_step": "None was found within a few cycles, but making 2 H* → H2* ten times faster both ways helps later. Over the last 20 of 200 more cycles the mean growth is 0.00029 with that haste, and 2.3e-05 without. No other step was followed so long."}}, "optB88-vdW": {"outcomes": {"50 to 75 °C": "no growth of Al3Sc, with solid Al4C3 favoured", "100 to 300 °C": "no growth of Al3Sc, with solid C favoured", "325 to 575 °C": "no growth of Al3Sc, with solid C favoured; the co-reactant by itself, from the clean face, goes on depositing its own metal", "600 to 650 °C": "the cycles deposit an excess of the co-reactant's metal, with solid C favoured; the co-reactant by itself, from the clean face, goes on depositing its own metal"}, "°C": [100, 150, 200, 250, 300, 350, 400], "Sc in a cycle": [0, 0, 0, 0, 0, 0, 0], "Al in a cycle": [0, 0, 0, 0, 0, 0, 0], "Sc from the precursor alone, with no sink for its carbon": [0, 0, 0, 0, 0, 0, 0], "Sc from the precursor alone, if its residues can form solids, and its carbon graphite, with no barrier": [0, 0, 0, 0, 0.045, 0.64, 4.2], "atoms from Al(C2H5)3 alone, in one dose after a long exposure of the clean face": [0.021, 0, 0.015, 0.017, 0.015, 1.0, 7.4], "still_changing_in_the_last_cycle": "575 °C", "C left in broken ligands by its first dose": [6.8, 7.1, 12, 14, 14, 14, 14], "at_400_°C_where_the_cycles_give_no_growth": {"left_on_each_nm2": {"C2*": 6.6, "Sc(cyclo[CCHCHCHCH])*": 0.99, "Al(C2H5)2*": 0.35, "Al*": 0.19}, "most_limiting_step": "None was confirmed. Making cyclo[CCHCHCHCH]* → cyclo[CCCHCHCH]* + H* ten times faster both ways raises the growth a few cycles later from 0.0035 to 0.0056, the most of 4 tried that pile up no residue, but that gain fades. Over the last 20 of 200 more cycles the mean growth is 0.0019 with that haste, and 0.0015 without. No other step was followed so long."}}, "RPBE": {"outcomes": {"50 to 250 °C": "no growth of Al3Sc", "275 to 375 °C": "no growth of Al3Sc, with solid C favoured", "400 to 425 °C": "no growth of Al3Sc", "450 to 575 °C": "no growth of Al3Sc; the co-reactant by itself, from the clean face, goes on depositing its own metal", "600 to 650 °C": "no growth of Al3Sc, with solid C favoured; the co-reactant by itself, from the clean face, goes on depositing its own metal"}, "°C": [100, 150, 200, 250, 300, 350, 400], "Sc in a cycle": [0, 0, 0, 0, 0, 0, 0], "Al in a cycle": [0, 0, 0, 0, 0, 0.0062, 0], "Sc from the precursor alone, with no sink for its carbon": [0, 0, 0, 0, 0, 0, 0], "Sc from the precursor alone, if its residues can form solids, and its carbon graphite, with no barrier": [0, 0, 0, 0, 0, 0, 0.018], "atoms from Al(C2H5)3 alone, in one dose after a long exposure of the clean face": [0, 0, 0, 0.038, 0.06, 0.089, 0.12], "still_changing_in_the_last_cycle": "425 to 475 °C", "C left in broken ligands by its first dose": [0, 0, 0, 0.0051, 0.014, 0.026, 0.041], "at_400_°C_where_the_cycles_give_no_growth": {"left_on_each_nm2": {"Al*": 11, "C*": 0.92}}}, "rev-vdW-DF2, if every adsorbate crowds every other": {"50 to 100 °C": "no growth of Al3Sc, with solid Al4C3 favoured", "125 to 275 °C": "no growth of Al3Sc, with solid C favoured", "300 to 325 °C": "the cycles deposit an excess of the co-reactant's metal, with solid C favoured", "350 °C": "growth, off the film's composition, with solid C favoured; the co-reactant by itself, from the clean face, goes on depositing its own metal", "375 °C": "the cycles deposit an excess of the co-reactant's metal, off the film's composition, with solid C favoured; the co-reactant by itself, from the clean face, goes on depositing its own metal", "400 °C": "growth, off the film's composition, with solid C favoured; the co-reactant by itself, from the clean face, goes on depositing its own metal", "425 °C": "the cycles deposit an excess of the co-reactant's metal, with solid C favoured; the co-reactant by itself, from the clean face, goes on depositing its own metal", "450 to 650 °C": "growth, off the film's composition, with solid C favoured; the co-reactant by itself, from the clean face, goes on depositing its own metal"}}, "one_simulated_cycle": {"about": "Cycle 100 of rev-vdW-DF2's simulation at 400 °C, on each nm². Only the largest amounts are given.", "doses": [{"dose": "ScCp3", "gases_given_off_less_taken_up": {}, "left_after_its_purge": {"C2*": 4.4, "Sc(cyclo[CCHCHCHCH])*": 1.3, "Al(C2H5)2*": 0.49, "Al*": 0.47, "cyclo[CCCHCHCH]*": 0.4, "Al(C2H5)*": 0.18}, "change_in_solids": {}}, {"dose": "Al(C2H5)3", "gases_given_off_less_taken_up": {"H2(g)": 0.0093}, "left_after_its_purge": {"C2*": 4.4, "Sc(cyclo[CCHCHCHCH])*": 1.3, "Al(C2H5)2*": 0.49, "Al*": 0.47, "cyclo[CCCHCHCH]*": 0.4, "Al(C2H5)*": 0.18}, "change_in_solids": {}}]}, "simulated_window_up_to_400_°C": {"rev-vdW-DF2": "none", "r²SCAN+rVV10": "none", "optB88-vdW": "none", "RPBE": "none", "agreement": "No functional has one.", "rev-vdW-DF2, if every adsorbate crowds every other": "none"}}